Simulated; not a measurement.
{"title": "H₂O breaking the Ge–Ge back bond of (*Ge)(*GeH)₂Ge(OH), with NH₃ as the proton's relay, on Ge(110), with one H on each top Ge atom", "sort": "cleavage of a back bond", "process": "chemical etching, by neutral molecules or atoms in a vacuum, with no ions, light or solvent", "equation": "(*Ge)(*GeH)₂Ge(OH) + H₂O(g) + NH₃(g) → (*GeH)₂Ge(OH)₂ + *GeH + NH₃(g)", "notation": "A star marks an atom that is bound to the rest of the solid, a dot a dangling bond, and (g) one molecule or atom in the gas.", "surface": "Ge(110), with one H on each top Ge atom. On the reacting Ge atom, OH took the place of H.", "molecules": ["H₂O, water", "NH₃, ammonia"], "series": [{"series": "A molecule breaks one of a surface atom's bonds (the etchant: H₂O; the surface: Ge(110), with one H on each top Ge atom; the site: 1; the bond: to *Ge (a back bond); the atom's end groups: (OH); the atom's bonds to the solid: 3)", "what_changes": "the proton's relay", "here": "NH₃"}, {"series": "A molecule breaks one of a surface atom's bonds (the etchant: H₂O; the proton's relay: NH₃; the surface: Ge(110), with one H on each top Ge atom; the site: 1; the atom's end groups: (OH); the atom's bonds to the solid: 3; the kind of bond: one to the solid)", "what_changes": "the bond", "here": "to *Ge (a back bond)"}, {"series": "A molecule breaks one of a surface atom's bonds (the etchant: H₂O; the proton's relay: NH₃; the atom's end groups: (OH); the atom's bonds to the solid: 3; the kind of bond: one to the solid)", "what_changes": "the surface and its site, and where an atom has unlike bonds the one that breaks", "here": "Ge(110), with one H on each top Ge atom; site 1; (*Ge)(*GeH)₂Ge(OH); bond to *Ge (a back bond)"}, {"series": "A molecule breaks one of a surface atom's bonds (the etchant: H₂O; the proton's relay: NH₃; the surface: Ge(110), with one H on each top Ge atom; the site: 1; the atom's end groups at first: (OH); the kind of bond: one to the solid; the earlier steps' gas: H₂O)", "what_changes": "the number of earlier steps on that atom, and where an atom has unlike bonds the one that breaks", "here": "0, (*Ge)(*GeH)₂Ge(OH), bond to *Ge (a back bond)"}], "method": {"slab": "The slab was cut from the bulk crystal, with 5 atomic layers and an H-capped back. The lowest layer and its H are held. For this record DFT relaxed all but the 24 held atoms of the slab's 85 (Ge₆₀H₂₄O), in a periodic cell of 12.00 by 11.31 Å at 90° (1.36 nm²) that is 27.5 Å high. The cell's sides and the held atoms' places were set beforehand, with our DFT code, another plane-wave PAW code.", "dft": "Plane-wave PAW DFT in VASP 6.6.1, with a cutoff of 500 eV, a 2×2 mesh of k-points shifted from Γ by 0.5 and 0.5 of a step, Gaussian smearing of 0.01 eV and a dipole correction. Each gas is one molecule in a box, at the same cutoff. The PAW datasets are VASP's Ge_GW, Ge_d, H_GW, N_GW_new and O_GW_new, whose projectors are applied in real space on slabs. Of an element's two, the one with the d shell as valence is for its atoms in the bonds that the search named, those that leave, those bound to N, O or F before the step, and a gas's. Structures were converged on r²SCAN+rVV10's own forces, to 0.045 eV/Å unless a doubt says otherwise, by our optimiser, in which a learned potential only chooses the next point. Each energy is then a single point from a fresh start, with its total moment held at a whole number. Where a closed shell on a slab had orbitals that polarise easily, or a narrow gap, a start with opposed moments was tried too, and a triplet if that won, if the gap was narrow or, in r²SCAN+rVV10, if one atom had filled and empty levels close together. A molecule with a small gap was tried at other total moments. Other methods began from r²SCAN+rVV10's moments, and on a slab kept an open shell's total. The lowest state is given, and that search can miss a lower one. The values in HSE06-D3(BJ), rev-vdW-DF2 and RPBE are such single points on r²SCAN+rVV10's structures, and not those methods' own minima or saddles. RPBE has no dispersion term, so can put a state that dispersion binds, as it does a large adsorbed molecule, far too high. Short launches in RPBE start each run, seed its spins, and print the charges of r²SCAN+rVV10's orbitals, which they then hold still. Their energies and forces, of which VASP can warn, aren't used. HSE06's exact exchange is on VASP's coarser grid (PRECFOCK = Fast), which by an estimate puts about 1% of such cases off by 0.02 to 0.05 eV, or over 10% of a small value.", "search": "Paths were searched with the potential PET-MAD (PET-MAD-S 1.6, learned from r²SCAN without spin), with D3(BJ) added. From 1 choice of reacting atoms it relaxed 152 poses with the bonds half made, tried to climb from 2 of them to saddles, and drove the bonds from 16 other starts, and found 3 paths, repeats included. 3 of the lowest paths were then tried in DFT. The record gives one that runs downhill from the gas if there is one, and otherwise the lowest, preferring those without side reactions. Each saddle has a negative curvature in DFT, and was followed down on both sides. A lower path, or another reaction altogether, may exist. Any barrier between the gas and the path's start wasn't searched for in DFT. Beside those counts, a second search from 22 new starts, with another learned potential, offered DFT two further paths. The lowest product was also sought by a second search, from new starts. Adsorbed forms were then sought again, by 234 relaxations on PET-MAD, this time also keeping those in which a proton passes to a base. DFT relaxed none of the new forms.", "clusters": "A value “on a cluster” is the slab's in HSE06-D3(BJ), plus the named method's less HSE06-D3(BJ)'s on H21Ge7NO2, which is cut from each structure around the reacting atoms, with H on its 13 cut bonds. A gas is its own cluster. Those runs are PySCF's, all-electron and scalar-relativistic (X2C), with density fitting and no counterpoise correction. The functionals are in x2c-TZVPPall with added diffuse functions, and the VV10 and rVV10 terms are evaluated on densities that were converged without them. Whatever the cluster leaves out, such as most of a molecule's binding by dispersion, stays the hybrid's. As a test of the cut, the change from r²SCAN+rVV10 to HSE06-D3(BJ) in the reaction energy differs by 0.02 eV between cluster and slab, or 8% of that value. In six steps of deposition, ωB97M-V's values on a cluster lay a mean 0.07 eV (6%) from its values on the whole slab in our DFT code, mostly binding more, and 0.19 eV (25%) for one adsorption.", "zero_point_terms": "They are harmonic, from the vibrations of 18 atoms at and around the reacting bonds, with all the others held. DFT's are from central differences of 0.03 Å, which soften the turning of an X–H, so that a free H₂'s or HF's reads up to about 200i cm⁻¹. "}, "known_errors": ["Where 17 saddles from the same search were set against experiments, mostly for small molecules on silicon and metals, r²SCAN+rVV10's energy from the gas was off by 0.38 eV on average (70% of their mean size), and too low in 16. Against seven measured activation energies of eliminations from silanes, halodisilanes and germanes in the gas, r²SCAN+rVV10 with zero-point terms was off by 0.18 eV on average (8%), and missed our mark on the changes between like reactions (0.28 eV off, or about 100% of their mean size). On those molecules ωB97M-V (7%) and CCSD(T) (5%) met our marks. The highest step of one atom's removal didn't predict the measured activation energies of eight whole etches of Si and SiO₂, and missed our mark. Three of those, all by halogens or their atoms, had a stage for which no path to a stable product was found, and the other five were off by 0.8 eV on average (about 80%). These checks, and any counts of repeated searches, are from calculations in our DFT code, another code. The quickest 26 of 28 steps that were searched afresh in both codes had the same sort of outcome, though in one a search found only a part of the path. Their r²SCAN+rVV10 barriers and other energies differed by a mean 0.018 eV (under 2%), and by at most 0.05 eV but for two reaction energies (0.13 and 0.28 eV), whose searches probably found different products. The other 2 weren't compared.", "In a random 44 steps with a whole barrier, a harder search from another seed moved that by a mean 0.04 eV (3%), and lowered no highest saddle by over 0.05 eV, but in two it found only a barrier 0.3 or 0.5 eV (5 or 48%) higher. Of eight with a partial or stray path, it lowered one by 1.05 eV (75% of those barriers' mean). Of 11 with no barrier, it gave a saddle in one. ", "Energies are electronic ones, extrapolated to no smearing, with no zero-point, thermal or entropy terms and no spin–orbit coupling. They hold for this slab and coverage, and the slab's size wasn't varied for this case.", "A lower adsorbed form may still lie nearby. "], "doubts": ["Some of these results are doubtful; see the notes after them."], "reacting_bonds": {"mechanism_searched": "The reacting Ge atom gains OH, and the Ge atom from which it parts gains H. The proton goes by way of NH₃, which takes it and gives up one of its own.", "site_and_mechanism": "by a relay", "bonds_to_form": ["Ge49–O86", "N89–H87", "Ge45–H90"], "bonds_to_break": ["O86–H87", "N89–H90", "Ge49–Ge45"]}, "outcome": "One saddle was found on the path.", "values": [{"quantity": "barrier, for a later part of the step", "definition": "The energy of the saddle less that of the adsorbed complex. The path itself starts 1.25 eV above the latter, and no barrier between those two was calculated.", "eV": {"r²SCAN+rVV10": 1.82, "HSE06-D3(BJ)": 2.0, "rev-vdW-DF2": 1.74, "RPBE": 2.09, "ωB97M-V on a cluster": 2.02}, "agreement": "The slab's 3 methods with dispersion span 0.26 eV, or 14% of r²SCAN+rVV10's value.", "zero_point_term_to_add_eV": {"r²SCAN+rVV10": -0.14}}, {"quantity": "saddle's energy from the gas, for a later part of the step", "definition": "The energy of the saddle less that of the reactants apart. It's negative where the saddle lies below the gas's level.", "eV": {"r²SCAN+rVV10": 0.92, "HSE06-D3(BJ)": 1.15, "rev-vdW-DF2": 0.89, "RPBE": 1.75, "ωB97M-V on a cluster": 1.23}, "agreement": "The slab's 3 methods with dispersion agree on the sign, and span 0.26 eV, or 28% of r²SCAN+rVV10's value. RPBE, without dispersion, has the same sign as r²SCAN+rVV10.", "zero_point_term_to_add_eV": {"r²SCAN+rVV10": 0.04}}, {"quantity": "reverse barrier, for a part of the step", "definition": "The energy of the saddle less that of the path's end.", "eV": {"r²SCAN+rVV10": 0.8, "HSE06-D3(BJ)": 0.87, "rev-vdW-DF2": 0.76, "RPBE": 1.18, "ωB97M-V on a cluster": 1.06}, "agreement": "The slab's 3 methods with dispersion span 0.11 eV, or 14% of r²SCAN+rVV10's value.", "zero_point_term_to_add_eV": {"r²SCAN+rVV10": 0.02}}, {"quantity": "adsorption energy", "definition": "The energy of the adsorbed complex less that of the reactants apart. It's negative where the gas binds, before it reacts. Only places near the reacting sites were searched.", "eV": {"r²SCAN+rVV10": -0.9, "HSE06-D3(BJ)": -0.85, "rev-vdW-DF2": -0.85, "RPBE": -0.34, "ωB97M-V on a cluster": -0.79}, "agreement": "The slab's 3 methods with dispersion agree on the sign, and span 0.05 eV, or 6% of r²SCAN+rVV10's value. RPBE, without dispersion, has the same sign as r²SCAN+rVV10.", "zero_point_term_to_add_eV": {"r²SCAN+rVV10": 0.18}}, {"quantity": "reaction energy", "definition": "The energy of the products apart less that of the reactants apart. It's negative where the step releases energy. The surface after was relaxed from this path's end, and may not be in its lowest form.", "eV": {"r²SCAN+rVV10": 0.3, "HSE06-D3(BJ)": 0.46, "rev-vdW-DF2": 0.31, "RPBE": 0.55, "ωB97M-V on a cluster": 0.34}, "agreement": "The slab's 3 methods with dispersion agree on the sign, and span 0.16 eV, or 53% of r²SCAN+rVV10's value. RPBE, without dispersion, has the same sign as r²SCAN+rVV10.", "zero_point_term_to_add_eV": {"r²SCAN+rVV10": -0.02}}, {"quantity": "reaction energy before anything leaves", "definition": "The energy of the path's end less that of the reactants apart.", "eV": {"r²SCAN+rVV10": 0.12, "HSE06-D3(BJ)": 0.28, "rev-vdW-DF2": 0.14, "RPBE": 0.56, "ωB97M-V on a cluster": 0.17}, "agreement": "The slab's 3 methods with dispersion agree on the sign, and span 0.16 eV, or 133% of r²SCAN+rVV10's value. RPBE, without dispersion, has the same sign as r²SCAN+rVV10.", "zero_point_term_to_add_eV": {"r²SCAN+rVV10": 0.02}}, {"quantity": "desorption energy of what leaves", "definition": "The energy of the products apart less that of the path's end. It includes the surface's relaxation afterwards, and no barrier to it was searched for.", "eV": {"r²SCAN+rVV10": 0.18, "HSE06-D3(BJ)": 0.19, "rev-vdW-DF2": 0.17, "RPBE": -0.01, "ωB97M-V on a cluster": 0.17}, "agreement": "The slab's 3 methods with dispersion agree on the sign, and span 0.02 eV, or 11% of r²SCAN+rVV10's value.", "zero_point_term_to_add_eV": {"r²SCAN+rVV10": -0.03}}], "notes": ["A separate search over sites and conformers found no product of this equation alone that lies more than 0.05 eV below this path's.", "No rate is given, since the barrier or the vibrations that were calculated don't support one."], "states": {"about": "All of these are r²SCAN+rVV10's, unless a key names another method. An atom's number is its place in the cell, and a bonded neighbour is any atom within about 1.3 times the sum of the covalent radii, which at a saddle can be a mere contact. Energies count from the surface before the step, with any arriving gas far away. An imaginary wavenumber is from DFT's curvature along a direction that the optimiser's model gave, so its size is roughly a lower limit. Stiff vibrations are the harmonic ones above 1300 cm⁻¹, of the atoms around the reacting bonds alone. A slab's gap and edges are those of the whole thin slab at its k-points, surface states and underside included, so they aren't the material's own. Those points omit Γ, so they can overstate even the slab's gap, and serve only to compare states. Where a molecule has no bound empty level, its LUMO is a state of its box. The dipole is the whole cell's, and is positive where its positive end is on top. Bader's charges are left out where their basins were doubtful, and on a slab with covalent bonds between like atoms, where their signs can mislead. Hirshfeld's are on another scale, and are usually several times smaller. ", "in_order": [{"state": "the surface before the step", "is": "a minimum", "lengths_Å": {"Ge49–Ge45": 2.45}, "stiff_vibrations_per_cm": [2067, 2072, 3742], "bonded_neighbours_Å": {"Ge45": "Ge49 2.45, Ge28 2.45, Ge37 2.45, Ge39 2.45", "Ge49": "O84 1.81, Ge57 2.43, Ge55 2.44, Ge45 2.45"}, "hirshfeld_charges_e": {"Ge45": -0.01, "Ge49": 0.17}, "gap_eV": {"r²SCAN+rVV10": 2.12, "HSE06-D3(BJ)": 2.47}, "band_edges_from_the_vacuum_eV": {"r²SCAN+rVV10": {"highest_filled": -5.12, "lowest_empty": -3.0}, "HSE06-D3(BJ)": {"highest_filled": -5.3, "lowest_empty": -2.83}}, "dipole_e_Å": -0.13}, {"state": "the first arriving gas", "is": "a molecule of H₂O", "lengths_Å": {"O86–H87": 0.96}, "stiff_vibrations_per_cm": [1629, 3778, 3882], "bonded_neighbours_Å": {"O86": "H87 0.96, H88 0.96", "H87": "O86 0.96"}, "hirshfeld_charges_e": {"O86": -0.31, "H87": 0.15}, "homo_lumo_gap_eV": {"r²SCAN+rVV10": 7.19, "HSE06-D3(BJ)": 7.95}}, {"state": "the second arriving gas", "is": "a molecule of NH₃", "lengths_Å": {"N89–H90": 1.01}, "stiff_vibrations_per_cm": [1663, 1665, 3449, 3570, 3574], "bonded_neighbours_Å": {"N89": "H91 1.01, H90 1.01, H92 1.01", "H90": "N89 1.01"}, "hirshfeld_charges_e": {"N89": -0.3, "H90": 0.1}, "homo_lumo_gap_eV": {"r²SCAN+rVV10": 6.21, "HSE06-D3(BJ)": 6.75}}, {"state": "the adsorbed complex", "is": "a minimum off the path, the lowest that was found with the gas whole, which may lie at another site", "energy_eV": -0.9, "lengths_Å": {"N89–H87": 1.8, "O86–H87": 1.0, "N89–H90": 1.02, "O86–H85": 1.77, "H90–O84": 2.23}, "bonded_neighbours_Å": {"O84": "H85 0.99, Ge49 1.80", "H85": "O84 0.99", "O86": "H88 0.96, H87 1.00", "H87": "O86 1.00", "N89": "H92 1.01, H91 1.01, H90 1.02", "H90": "N89 1.02"}, "hirshfeld_charges_e": {"O84": -0.31, "H85": 0.09, "O86": -0.27, "H87": 0.1, "N89": -0.23, "H90": 0.09}, "gap_eV": {"r²SCAN+rVV10": 2.13, "HSE06-D3(BJ)": 2.47}, "dipole_e_Å": 0.32}, {"state": "the path's start", "is": "a minimum", "energy_eV": 0.34, "lengths_Å": {"Ge49–O86": 1.8, "N89–H87": 1.06, "Ge45–H90": 2.39, "O86–H87": 4.04, "N89–H90": 1.04, "Ge49–Ge45": 3.97}}, {"state": "the saddle", "is": "a saddle", "energy_eV": 0.92, "lengths_Å": {"Ge49–O86": 1.79, "N89–H87": 1.02, "Ge45–H90": 1.71, "O86–H87": 4.21, "N89–H90": 1.52, "Ge49–Ge45": 4.34}, "angles_deg": {"H87–O86–Ge49": 32, "Ge45–Ge49–O86": 170, "O86–H87–N89": 122, "H90–N89–H87": 116, "N89–H90–Ge45": 151, "Ge49–Ge45–H90": 35}, "imaginary_wavenumber_per_cm": 836, "bonded_neighbours_Å": {"Ge45": "H90 1.71, Ge28 2.45, Ge37 2.45, Ge39 2.46", "Ge49": "O86 1.79, O84 1.81, Ge55 2.48, Ge57 2.50", "O86": "H88 0.97, Ge49 1.79", "H87": "N89 1.02", "N89": "H92 1.01, H91 1.02, H87 1.02", "H90": "Ge45 1.71"}, "hirshfeld_charges_e": {"Ge45": -0.02, "Ge49": 0.33, "O86": -0.32, "H87": 0.1, "N89": -0.17, "H90": 0.0}, "gap_eV": {"r²SCAN+rVV10": 1.94, "HSE06-D3(BJ)": 2.31}, "dipole_e_Å": 0.04}, {"state": "the path's end", "is": "a minimum", "energy_eV": 0.12, "lengths_Å": {"Ge49–O86": 1.8, "N89–H87": 1.01, "Ge45–H90": 1.54, "O86–H87": 5.41, "N89–H90": 5.53, "Ge49–Ge45": 4.02}, "bonded_neighbours_Å": {"Ge45": "H90 1.54, Ge28 2.43, Ge37 2.44, Ge39 2.44", "Ge49": "O84 1.80, O86 1.80, Ge55 2.47, Ge57 2.47", "O86": "H88 0.96, Ge49 1.80", "H87": "N89 1.01", "N89": "H92 1.01, H87 1.01, H91 1.01", "H90": "Ge45 1.54"}, "hirshfeld_charges_e": {"Ge45": 0.05, "Ge49": 0.32, "O86": -0.33, "H87": 0.1, "N89": -0.28, "H90": -0.07}, "gap_eV": {"r²SCAN+rVV10": 2.14, "HSE06-D3(BJ)": 2.49}, "dipole_e_Å": 0.1}, {"state": "the surface after the step", "is": "a minimum", "lengths_Å": {"Ge49–O86": 1.8, "Ge45–H90": 1.54, "Ge49–Ge45": 3.91}, "stiff_vibrations_per_cm": [2041, 2043, 2071, 3763, 3814], "bonded_neighbours_Å": {"Ge45": "H90 1.54, Ge28 2.43, Ge39 2.44, Ge37 2.44", "Ge49": "O84 1.79, O86 1.80, Ge55 2.47, Ge57 2.47", "O86": "H88 0.96, Ge49 1.80", "H90": "Ge45 1.54"}, "hirshfeld_charges_e": {"Ge45": 0.06, "Ge49": 0.32, "O86": -0.32, "H90": -0.07}, "gap_eV": {"r²SCAN+rVV10": 2.14, "HSE06-D3(BJ)": 2.49}, "band_edges_from_the_vacuum_eV": {"r²SCAN+rVV10": {"highest_filled": -5.07, "lowest_empty": -2.93}, "HSE06-D3(BJ)": {"highest_filled": -5.25, "lowest_empty": -2.76}}, "dipole_e_Å": -0.06}, {"state": "the leaving gas", "is": "a molecule of NH₃", "lengths_Å": {"N89–H87": 1.01}, "stiff_vibrations_per_cm": [1661, 1662, 3443, 3564, 3565], "bonded_neighbours_Å": {"H87": "N89 1.01", "N89": "H92 1.01, H91 1.01, H87 1.01"}, "hirshfeld_charges_e": {"H87": 0.1, "N89": -0.3}, "homo_lumo_gap_eV": {"r²SCAN+rVV10": 6.21, "HSE06-D3(BJ)": 6.76}}]}, "structures": {"about": "Positions in Å of the reacting groups and the atoms that hold them, with the vacuum along +z. The minima and saddles are r²SCAN+rVV10's. The slab is periodic in its plane, so two bonded atoms may be printed a cell apart.", "the path's start": "Ge28 6.00 1.34 11.32; Ge37 4.10 -1.33 13.19; Ge39 7.90 -1.33 13.18; Ge45 6.00 0.25 13.54; Ge49 6.00 2.90 16.50; Ge55 3.81 3.07 15.36; Ge57 8.18 3.06 15.35; O84 5.98 1.62 17.83; O86 6.02 4.17 17.78; H87 6.02 0.14 17.46; H88 6.06 5.06 17.42; N89 6.01 -0.72 16.83; H90 5.98 -0.36 15.85; H91 6.87 -1.28 16.91; H92 5.18 -1.31 16.97", "the saddle": "Ge28 6.00 1.40 11.28; Ge37 4.04 -1.38 13.17; Ge39 7.96 -1.39 13.17; Ge45 6.00 0.09 13.35; Ge49 5.95 2.93 16.62; Ge55 3.80 3.08 15.38; Ge57 8.14 3.04 15.41; O84 5.85 1.76 17.99; O86 5.98 4.31 17.76; H87 5.69 0.16 17.18; H88 6.03 5.18 17.33; N89 6.20 -0.32 16.44; H90 6.05 0.27 15.05; H91 7.18 -0.30 16.69; H92 5.91 -1.29 16.38", "the path's end": "Ge28 6.00 1.41 11.21; Ge37 4.00 -1.44 13.23; Ge39 8.00 -1.44 13.23; Ge45 6.00 -0.06 13.15; Ge49 6.00 2.33 16.39; Ge55 3.87 3.00 15.34; Ge57 8.13 3.00 15.34; O84 5.99 0.62 16.93; O86 6.00 3.08 18.03; H87 5.19 -2.25 18.35; H88 6.00 4.05 17.99; N89 6.00 -2.85 18.47; H90 6.00 0.87 14.39; H91 6.81 -2.27 18.30; H92 6.03 -3.12 19.44"}, "notes_on_the_results": {"doubts": ["The path's start lies 1.25 eV above the adsorbed complex. No path up to it was converged, so a higher saddle may lie there.", "At the path's start Ge45–Ge49 and O86–H87 parted already. No saddle was located for that, and one may lie higher."]}, "run_times": ["relaxations with the learned potential PET-MAD and D3(BJ) (85 atoms): 67 s on 8 vCPUs (AMD EPYC).", "search for the step's paths with the learned potential PET-MAD and D3(BJ) (92 atoms): 3,090 s on 16 vCPUs (AMD EPYC).", "starts for a second search with the learned potential PET-MAD and D3(BJ) (92 atoms): 180 s on 8 vCPUs (AMD EPYC).", "searches for saddles and their ends with a learned potential, and not DFT (92 atoms): 210 s on one shared H100.", "single points on a second search's paths with the learned potential PET-MAD and D3(BJ) (92 atoms): 134 s on 4 vCPUs (Intel Xeon).", "search for the lowest product with the learned potential PET-MAD and D3(BJ), 2 runs (88 to 92 atoms): 376 to 510 s each on 16 vCPUs (AMD EPYC, Intel Xeon).", "first guesses at the step's saddles with the learned potential PET-MAD and D3(BJ) (88 atoms): 337 s on 16 vCPUs (AMD EPYC).", "relaxations with a learned potential, and not DFT (88 atoms): 32 s on one shared H100.", "checks of the proposed structures with the learned potential PET-MAD and D3(BJ) (88 atoms): 16 s on 8 vCPUs (AMD EPYC).", "search for adsorbed complexes with the learned potential PET-MAD and D3(BJ), 2 runs (92 atoms): 593 to 640 s each on 16 vCPUs (AMD EPYC, Intel Xeon).", "single points of a molecule or a capped cluster in HSE06-D3(BJ), ωB97M-V, r²SCAN+rVV10, in a triple-zeta basis, in PySCF, 5 runs (24 to 31 atoms): 208 to 448 s each on 16 vCPUs (AMD EPYC, Intel Xeon).", "single points of a molecule or a capped cluster in HSE06-D3(BJ), ωB97M-V, r²SCAN+rVV10, in a triple-zeta basis, in PySCF, 3 runs (3 to 4 atoms): 8 to 16 s each on 8 vCPUs (AMD EPYC)."]}